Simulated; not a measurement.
{"formula": "InS", "space_group": "R3m", "property": "electric field gradients and quadrupole couplings", "method": {"name": "r²SCAN+rVV10", "program": "our DFT code", "known_error": "In our tests on 74 crystals, 83 quadrupole couplings of various elements lay typically 10% from the measured ones, and within 25% four times in five, though small ones can be far off."}, "notes": ["The gradients are for atoms at rest. Vzz is the tensor's principal value of largest size. A coupling is the size of eQVzz/h, for the isotope's tabulated quadrupole moment Q (Stone, IAEA, INDC(NDS)-0833, 2021). A site's number counts its element's sites in the structure's order.", "Spin–orbit coupling is left out, which can move the gradients at and beside In. In our tests it moved some heavy elements' by next to nothing, and Bi's in Bi₂Se₃ by over half.", "The remaining notes are on the crystal's structure and ground state.", "The gap in r²SCAN+rVV10 is typically 20 to 30% too narrow, by our tests."], "structure": {"cell": {"a": 3.869, "c": 24.354}, "sites": [["In", "3a", 0, 0, 0], ["In", "3a", 0, 0, 0.1146], ["S", "3a", 0, 0, 0.2853], ["S", "3a", 0, 0, 0.4959]], "relaxed_in": "r²SCAN+rVV10", "starting_structure": "a calculated one from the Open Quantum Materials Database"}, "values": {"sites": {"In1": {"Vzz_1e21_V_per_m2": -11.5, "asymmetry": 0.0, "Vzz_axis": "along c (towards a neighbouring In)", "isotope": "115In", "quadrupole_coupling_size_MHz": 214, "highest_NQR_line_MHz": 35.7}, "In2": {"Vzz_1e21_V_per_m2": -11.4, "asymmetry": 0.0, "Vzz_axis": "along c (towards a neighbouring In)", "isotope": "115In", "quadrupole_coupling_size_MHz": 212, "highest_NQR_line_MHz": 35.4}, "S1": {"Vzz_1e21_V_per_m2": -4.5, "asymmetry": 0.0, "isotope": "33S", "quadrupole_coupling_size_MHz": 7.55, "highest_NQR_line_MHz": 3.78}, "S2": {"Vzz_1e21_V_per_m2": -4.38, "asymmetry": 0.0, "isotope": "33S", "quadrupole_coupling_size_MHz": 7.34, "highest_NQR_line_MHz": 3.67}}}, "ground_state": {"method": "r²SCAN+rVV10", "program": "our DFT code", "energy_above_hull_meV_per_atom": 14, "magnetic_order": "none"}, "repeats": [{"of": "a calculation of field gradients", "report": ["Electric field gradients at In, by VASP in r²SCAN+rVV10, for the crystal at rest. Vzz is the tensor's principal value of largest size, in 10²¹ V/m², and η its asymmetry. C_Q is the size of eQVzz/h, for ¹¹⁵In, which has spin 9/2 and Q = +772 mb. Every atom is held where it was in our DFT code's calculation of the field gradients.", "In1: Vzz = −11.1 along c (towards a neighbouring In) and η = 0, so ¹¹⁵In has C_Q = 207 MHz and its highest NQR line at 34.4 MHz.", "In2: Vzz = −11.0 along c (towards a neighbouring In) and η = 0, so ¹¹⁵In has C_Q = 204 MHz and its highest NQR line at 34.1 MHz.", "Of these sites In1 counts, since its gradient is the largest.", "Vzz at other sites: S1 −4.26, S2 −4.13.", "Spin–orbit coupling is left out, which can move the gradients at and beside In.", "In our tests in r²SCAN, gradients of over 10²¹ V/m² differed between the two codes by 2.5% in the median, and by 14% or more at one site in ten.", "The number of sites follows from the structure, which the repeat holds, so it isn't checked."]}], "notes_on_the_results": {"notes": ["By Löwdin's projections, In1's p orbital along the axis of Vzz holds 0.69 electrons, and the two across it 0.47 each on average; In2's p orbital along the axis of Vzz holds 0.69 electrons, and the two across it 0.47 each on average. These counts move charge from anions to cations, so they compare only between sites with like neighbours, and to about 0.03 electron. In our tests such counts followed large changes of a gradient, but not always those of about 10%.", "The remaining notes are on the crystal's structure and ground state.", "The crystal lies 14 meV per atom above another structure of this formula, a measured one (COD 1540925) in space group Pnnm."]}, "run_times": {"this_property": ["Our DFT code, r²SCAN+rVV10 single point with electric field gradients (4 atoms, 432 k-points): 7 s on 4 vCPUs (AMD EPYC).", "Our DFT code, r²SCAN+rVV10 single point (4 atoms, 432 k-points): 9 s on 4 vCPUs (AMD EPYC).", "Together these used 64 vCPU-seconds."]}}